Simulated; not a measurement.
{"formula": "Ta2CuAu", "space_group": "Pmm2", "property": "relaxed structure and formation energy", "method": {"name": "r²SCAN", "program": "our DFT code", "known_error": "On alloys and other crystals with few anions or none in our tests, it missed measured formation enthalpies by 0.05 eV per atom and volumes by 1.5% on average. Its competing phases and elements may have used any of our builds. Put on one zero, their energies agreed within 0.13 meV per atom in nine of ten, but about one magnetic run in fifty ended in another state."}, "notes": ["The values with spin–orbit coupling rest on a further run, with no atom moved. All the others leave it out. In our tests on six compounds, our DFT code and VASP differed by 0.01 eV per atom on average in the coupling's effect on the formation energy.", "The hull is built from a list of measured and predicted phases of these elements, in the same method. Most of those were relaxed by a learned potential and then loosely by DFT, which in a few left the potential's cell as it was.", "In our tests the cohesive energies of 22 transition metals missed by 0.4 eV per atom on average, and a compound carries its elements' errors in proportion.", "The states at the Fermi level are averaged over about 0.1 eV.", "A label such as Ta1 counts that element's sites, in the structure's order.", "The formation energy is relative to bcc Ta, fcc Cu and fcc Au.", "Our list of phases has no other structure of this formula, so none was compared."], "values": {"formation_energy_eV_per_atom": -0.032, "energy_above_hull_meV_per_atom": 78, "cohesive_energy_eV_per_atom": 5.84, "band_gap_eV": 0.0, "states_at_fermi_level_per_eV_per_atom": 0.45, "unenhanced_sommerfeld_coefficient_mJ_per_K2_per_mol_of_atoms": 1.07, "density_g_per_cm3": 15.87, "volume_Å3_per_atom": 16.29, "magnetic_order": "none", "formation_energy_with_spin_orbit_eV_per_atom": -0.052, "band_gap_with_spin_orbit_eV": 0.0, "states_at_fermi_level_with_spin_orbit_per_eV_per_atom": 0.47, "dimensions_of_bonding": 3, "is_polar": true, "nearest_neighbours_Å": {"Cu–Au": 2.73, "Ta–Cu": 2.74, "Ta–Au": 2.76}, "neighbours": {"Ta1": "4 Au at 2.84 Å, 8 Ta (4 at 2.85, 2 at 3.05 and 2 at 3.61 Å) and 2 Cu at 2.94 and 2.98 Å", "Ta2": "4 Cu at 2.74 Å, 2 Au at 2.76 and 3.16 Å and 6 Ta (4 at 2.85 and 2 at 3.05 Å)", "Cu": "4 Au at 2.73 Å, 6 Ta (4 at 2.74, 1 at 2.94 and 1 at 2.98 Å) and 2 Cu at 3.05 Å [cuboctahedron]", "Au": "4 Cu at 2.73 Å, 6 Ta (1 at 2.76, 4 at 2.84 and 1 at 3.16 Å) and 2 Au at 3.05 Å"}, "lowest_mixture_of_other_formulas": [{"formula": "Ta3Au2", "space_group": "I4/mmm", "share_of_atoms": 0.577, "formation_energy_eV_per_atom": -0.172, "structure_is_by_analogy": true}, {"formula": "Cu", "share_of_atoms": 0.25}, {"formula": "Ta8Au", "space_group": "I4/mmm", "share_of_atoms": 0.173, "formation_energy_eV_per_atom": -0.062, "structure_is_from": "Alexandria"}], "energy_above_that_mixture_meV_per_atom": 78}, "structure": {"cell": {"a": 3.045, "b": 3.613, "c": 5.921}, "sites": [["Ta", "1a", 0, 0, 0], ["Ta", "1d", 0.5, 0.5, 0.2691], ["Cu", "1a", 0, 0, 0.5037], ["Au", "1d", 0.5, 0.5, 0.7352]], "relaxed_in": "r²SCAN", "before_relaxation": {"source": "a calculated one from the Alexandria database", "space_group": "Pmm2", "cell": {"a": 3.062, "b": 3.652, "c": 5.977}, "sites": [["Ta", "1a", 0, 0, 0], ["Ta", "1d", 0.5, 0.5, 0.2656], ["Cu", "1a", 0, 0, 0.5003], ["Au", "1d", 0.5, 0.5, 0.7337]]}}, "notes_on_the_results": {"notes": ["DFT reaches this structure both by itself and after a learned potential has taken the relaxation's first steps. No distortion of lower symmetry was looked for, except any that an order of spins or orbitals brings, so the crystal may be unstable against one.", "No lower state came from starting with parallel spins."]}, "run_times": {"relaxation_and_ground_state": ["The learned potential PET-MAD, first guess at the structure, which DFT may not use (4 atoms): 13 s on 4 vCPUs (Intel Xeon).", "Our DFT code, r²SCAN single point, 5 runs (4 atoms): from 6 s (480 k-points, light settings) to 21 s (480 k-points, spin-polarised, light settings) on 4 vCPUs (Intel Xeon), summing to 54 s.", "Our DFT code, r²SCAN relaxation, 2 runs (4 atoms): 14 s (240 k-points, 5 steps) and 52 s (576 k-points, 9 steps) on 4 vCPUs (Intel Xeon).", "Our DFT code, r²SCAN relaxation (4 atoms, 3,120 k-points, 5 steps): 27 s on 16 vCPUs (Intel Xeon).", "Our DFT code, r²SCAN single point with band energies (4 atoms, 700 k-points, bands at 534 k-points): 25 s on 4 vCPUs (Intel Xeon).", "Our DFT code, r²SCAN single point with density of states (4 atoms, 2,736 k-points): 16 s on 16 vCPUs (Intel Xeon).", "Our DFT code, r²SCAN+SOC single point with density of states (4 atoms, 2,736 k-points): 36 s on 16 vCPUs (Intel Xeon).", "Together these used 32 vCPU-minutes."]}}